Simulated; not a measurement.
{"formula": "SrHg2CdF8", "space_group": "I-4m2", "property": "band gap", "method": {"name": "HSE06, without phonons or spin–orbit coupling, but for the values that name the coupling", "program": "dft"}, "notes": ["The change that spin–orbit coupling makes to the gap is from HSE06 made self-consistent with it."], "structure": {"cell": {"a": 5.567, "c": 11.148}, "sites": [["Sr", "2a", 0, 0, 0], ["Hg", "2b", 0, 0, 0.5], ["Hg", "2c", 0, 0.5, 0.25], ["Cd", "2d", 0, 0.5, 0.75], ["F", "16j", 0.2415, 0.25, 0.629]], "relaxed_in": "r²SCAN", "starting_structure": "a calculated one from the Alexandria database"}, "values": {"band_gap_eV": 4.02, "gap_type": "direct", "valence_top_at": "Γ", "conduction_bottom_at": "Γ", "least_direct_gap_eV": 4.02, "band_gap_with_spin_orbit_eV": 3.87, "least_direct_gap_with_spin_orbit_eV": 3.87}, "ground_state": {"method": "r²SCAN", "program": "dft", "energy_above_hull_meV_per_atom": 11, "band_gap_eV": 2.65, "band_gap_with_spin_orbit_eV": 2.49, "magnetic_order": "none"}, "notes_on_the_results": {"on_the_method": {"known_error": "In our tests on ten ionic halides to which it gave 4 to 6 eV, HSE06 was 1.1 to 2.6 eV narrower than the measured band gap."}}, "run_times": {"this_property": ["HSE06 single point with band energies (12 atoms, 75 k-points, bands at 5 k-points): 52 s on 16 vCPUs (Intel Xeon).", "HSE06 single point (12 atoms, 3×3×3 k-mesh): 6 s on 16 vCPUs (AMD EPYC).", "HSE06+SOC single point (12 atoms, 3×3×3 k-mesh): 82 s on 16 vCPUs (AMD EPYC).", "Together these used 37 vCPU-minutes."]}}